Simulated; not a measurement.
{"formula": "Sr3TiIrO7", "space_group": "I4mm", "property": "orbital make-up of the electronic states", "method": {"name": "r²SCAN, with Löwdin's projections of the states", "program": "our DFT code", "known_error": "In our tests on 61 crystals, our DFT code and VASP agreed within 0.05 eV on a centre and 1 point on a share nine times in ten, but another choice of orbitals often changes a share by 10 to 60% of itself, and typically moves a centre by 0.1 eV, or by 0.3 for an early metal's d and 0.7 for a metal's p."}, "notes": ["Our DFT code projects the states on free atoms' orbitals, made orthogonal by Löwdin's method, and our own script averages over energy, so counts and shares are approximate.", "A shell's centre is the mean energy of the middle 80% of its filled states, over all its element's atoms, and its marks are the means around their 10% and 90% points. Its count includes its share of the bonds, so a formally empty shell has one too.", "What a shell has below the lowest energy that is counted, as in the 2s bands of N, O and F, is left out, so its count can be short.", "Energies are from the Fermi level, and states are counted down to −12 eV. A shell may have gaps between its marks, so its centre is a mean and needn't be a level. Weight in a distant band can pull a mark far out, and the centre too.", "Densities of states are of both spins, and are converged to about 5%, except beside narrow peaks and in dips. Those at the Fermi level are averaged over about 0.1 eV, so beside a steep edge they take in its tail.", "The rest of the states lies in shells that aren't named, such as most elements' outer s, or in no orbital, as between the atoms. Most metals' empty p shells aren't projected on, so their neighbours' counts and shares take in part of that weight.", "The empty d shell of Sr is projected on for the shares, and not for the counts.", "The d shell of Sr is wide enough to take in part of the neighbours' states, so its weight at the Fermi level can be too high.", "These states are calculated without spin–orbit coupling, which would split Ir 5d.", "The remaining notes are on the crystal's structure and ground state.", "Without a U, r²SCAN can turn an insulating oxide or halide with moments into a metal.", "The magnetic orders were compared without spin–orbit coupling, which is strong on Ir, and can change which is lowest.", "r²SCAN can give a metal moments that are too large, or that the real one lacks, and can choose the wrong order."], "caution": "The crystal's structure or ground state is in some doubt; see the notes after the results.", "values": {"filled_shells": {"Ti 3d": {"electrons_per_atom": 2.0, "centre_eV": -4.79, "lower_mark_eV": -6.0, "upper_mark_eV": -3.1}, "Ir 5d": {"electrons_per_atom": 6.7, "centre_eV": -4.2, "lower_mark_eV": -7.7, "upper_mark_eV": -0.5}, "O 2p": {"electrons_per_atom": 5.1, "centre_eV": -3.95, "lower_mark_eV": -6.6, "upper_mark_eV": -2.0}}, "states_at_the_fermi_level_per_eV_per_atom": 0.16, "mean_states_per_eV_per_atom_in_ranges_from_the_fermi_level": {"−1.5 to 0 eV": 0.25, "−0.3 to 0 eV": 0.19, "0 to 0.3 eV": 0.17, "0 to 1.5 eV": 0.1}, "shares_at_the_fermi_level_percent": {"Ir 5d": 57, "O 2p": 37, "Sr 4d": 3, "the rest": 2}, "states_at_the_fermi_level_per_eV_per_atom_of_its_element": {"Sr 4d": 0.022, "Ti 3d": 0.004, "Ir 5d": 1.09, "O 2p": 0.1}}, "structure": {"cell": {"a": 3.918, "c": 20.424}, "sites": [["Sr", "2a", 0, 0, 0], ["Sr", "2a", 0, 0, 0.1823], ["Sr", "2a", 0, 0, 0.3693], ["Ti", "2a", 0, 0, 0.5859], ["Ir", "2a", 0, 0, 0.7816], ["O", "2a", 0, 0, 0.4907], ["O", "2a", 0, 0, 0.6822], ["O", "2a", 0, 0, 0.8812], ["O", "4b", 0, 0.5, 0.0871], ["O", "4b", 0, 0.5, 0.2792]], "relaxed_in": "r²SCAN", "starting_structure": "a calculated one, made by putting other elements into a structure from the Materials Project or the Crystallography Open Database and relaxing it with the learned potential PET-OMat"}, "ground_state": {"method": "r²SCAN", "program": "our DFT code", "energy_above_hull_meV_per_atom": 22, "magnetic_order": "ferromagnetic", "kind_of_order_is_decided_in_this_method": false}, "notes_on_the_results": {"notes": ["Within 1.5 eV of the Fermi level the density of states, per eV and atom and averaged over about 0.1 eV, is highest (0.36) at −1.00 eV. It stays above half of that from −1.43 to −0.12 eV. Within 1.5 eV of the Fermi level it is lowest (0.044) at +0.65 eV.", "The remaining notes are on the crystal's structure and ground state.", "The magnetic order is undecided, since the lowest states are too close to rank with confidence.", "The Ir ions lie on a symmetry axis and, by a rough count from the net moment, may have their d level partly filled. Uniform strains that split it led to no clearly lower state, but no run started from a Jahn–Teller distortion that alternates from ion to ion. So r²SCAN could have missed a gap that needs such a distortion, or an order of the orbitals or charges.", "Spin–orbit coupling takes the ground state's largest spin moment from 0.46 to 0.25 μB."]}, "run_times": {"this_property": ["Our DFT code, r²SCAN single point with density of states, 2 runs (12 atoms, 9×9×9 k-mesh, 17×17×17 k-mesh for the density of states, spin-polarised): 1.9 to 2.0 min each on 16 vCPUs (AMD EPYC).", "Of these, the runs added for the analysis of the shells (methods run: r²SCAN) used 33 vCPU-minutes.", "Of these, the runs added for the analysis of the Fermi level (methods run: r²SCAN) used 31 vCPU-minutes.", "A calculation may also rest on runs that weren't added for it."]}}